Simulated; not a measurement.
{"formula": "La2GaAl", "space_group": "P4/mmm", "property": "plasma frequency and Fermi velocity", "method": {"name": "r²SCAN", "program": "The DFT code and BoltzTraP2 26.3.1", "known_error": "In our tests on 28 metals, its plasma frequencies missed the measured ones by 13% in the median and were mostly too high, most of all in the magnets Fe and FeSn, at 1.7 and 2.6 times the measured."}, "notes": ["BoltzTraP2 interpolated the bands from 450 irreducible k-points. The sums over the Fermi surface are at 300 K, without spin–orbit coupling. The plasma frequency is Drude's, unscreened. All electrons are taken to have one mean free path λ, which isn't calculated. Correlations that make electrons heavier are left out."], "structure": {"cell": {"a": 3.788, "c": 7.602}, "sites": [["La", "2g", 0, 0, 0.2461], ["Ga", "1c", 0.5, 0.5, 0], ["Al", "1d", 0.5, 0.5, 0.5]], "relaxed_in": "r²SCAN", "starting_structure": "a calculated one from the Alexandria database"}, "values": {"plasma_frequency_eV": 3.41, "rms_fermi_velocity_1e5_m_per_s": 5.96, "resistivity_times_mean_free_path_1e-16_ohm_m2": 29.4, "lowest_plasma_frequency_eV": 3.24, "highest_plasma_frequency_eV": 3.49, "resistivity_times_mean_free_path_along_best_axis_1e-16_ohm_m2": 28.8, "resistivity_times_mean_free_path_along_worst_axis_1e-16_ohm_m2": 30.5}, "ground_state": {"method": "r²SCAN", "program": "dft", "energy_above_hull_meV_per_atom": 78, "magnetic_order": "none"}, "notes_on_the_results": {"notes": ["The plasma frequency is 3.49 eV in the ab plane and 3.24 along c, with a root mean square of 3.41. On their own k-mesh, these sums have 0.34 states per eV and atom at the Fermi level.", "The resistivity times λ is 28.8 × 10⁻¹⁶ Ω m² in the ab plane and 30.5 along c, with a harmonic mean of 29.4.", "The remaining notes are on the crystal's structure and ground state.", "Another structure of this formula, one from Alexandria in space group Amm2, lies 56 meV per atom below the crystal."]}, "run_times": {"this_property": ["r²SCAN single point with band energies, 5 runs (4 atoms, 432 k-points): from 6 s (bands at 75 k-points) to 12 s (bands at 320 k-points) on 4 vCPUs, summing to 46 s.", "BoltzTraP2, band interpolation and Boltzmann transport, 3 runs (4 atoms, 5 bands): from 5 s (75 irreducible k-points) to 7 s (175 irreducible k-points) on 4 vCPUs (AMD EPYC), summing to 18 s.", "Together these used 4.3 vCPU-minutes."]}}